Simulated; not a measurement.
{"formula": "C9H12Cl2N4", "space_group": "P-1", "property": "orbital make-up of the electronic states", "method": {"name": "r²SCAN+rVV10, with Löwdin's projections of the states", "program": "our DFT code", "known_error": "In our tests on 61 crystals, our DFT code and VASP agreed within 0.05 eV on a centre and 1 point on a share nine times in ten, but another choice of orbitals often changes a share by 10 to 60% of itself, and typically moves a centre by 0.1 eV, or by 0.3 for an early metal's d and 0.7 for a metal's p."}, "notes": ["Our DFT code projects the states on free atoms' orbitals, made orthogonal by Löwdin's method, and our own script averages over energy, so counts and shares are approximate.", "A shell's centre is the mean energy of the middle 80% of its filled states, over all its element's atoms, and its marks are the means around their 10% and 90% points. Its count includes its share of the bonds, so a formally empty shell has one too.", "What a shell has below the lowest energy that is counted, as in the 2s bands of N, O and F, is left out, so its count can be short.", "Energies are from the valence-band top, and states are counted down to −12 eV. A shell may have gaps between its marks, so its centre is a mean and needn't be a level. Weight in a distant band can pull a mark far out, and the centre too.", "The shares of the highest filled and the lowest empty state are means over any states that are degenerate with them. Those within 0.3 eV can differ, since a flatter band nearby can outweigh that state.", "The rest of the states lies in shells that aren't named, such as most elements' outer s, or in no orbital, as between the atoms.", "The remaining notes are on the crystal's structure and ground state.", "In a crystal of molecules, the gap in r²SCAN+rVV10 was typically 35 to 45% narrower than by G₀W₀ in our tests."], "values": {"filled_shells": {"C 2p": {"electrons_per_atom": 2.7, "centre_eV": -5.28, "lower_mark_eV": -9.5, "upper_mark_eV": -1.6}, "H 1s": {"electrons_per_atom": 0.6, "centre_eV": -5.91, "lower_mark_eV": -9.9, "upper_mark_eV": -2.5}, "N 2p": {"electrons_per_atom": 3.7, "centre_eV": -4.75, "lower_mark_eV": -9.8, "upper_mark_eV": -0.5}, "Cl 3p": {"electrons_per_atom": 5.4, "centre_eV": -1.7, "lower_mark_eV": -5.0, "upper_mark_eV": -0.6}}, "shares_within_0.3_eV_of_the_valence_band_top_percent": {"N 2p": 58, "Cl 3p": 16, "H 1s": 12, "C 2p": 10, "the rest": 3}, "shares_within_0.3_eV_of_the_conduction_band_bottom_percent": {"C 2p": 67, "N 2p": 25, "Cl 3p": 1, "H 1s": 1, "the rest": 6}, "shares_of_the_highest_filled_state_percent": {"N 2p": 57, "Cl 3p": 20, "H 1s": 11, "C 2p": 10, "the rest": 3}, "shares_of_the_lowest_empty_state_percent": {"C 2p": 67, "N 2p": 26, "Cl 3p": 1, "the rest": 6}}, "structure": {"cell": {"a": 6.445, "b": 7.134, "c": 11.997, "alpha": 86.21, "beta": 78.02, "gamma": 79.91}, "sites": [["C", "2i", 0.0094, 0.2057, 0.3741], ["C", "2i", 0.0195, 0.7388, 0.5144], ["C", "2i", 0.0509, 0.8421, 0.1129], ["C", "2i", 0.1483, 0.861, 0.793], ["C", "2i", 0.1682, 0.8183, 0.6696], ["C", "2i", 0.1826, 0.3694, 0.8279], ["C", "2i", 0.2294, 0.7098, 0.4517], ["C", "2i", 0.2915, 0.1705, 0.7877], ["C", "2i", 0.368, 0.7921, 0.5964], ["H", "2i", 0.0162, 0.798, 0.8448], ["H", "2i", 0.1132, 0.2858, 0.5222], ["H", "2i", 0.1381, 0.5607, 0.0746], ["H", "2i", 0.1675, 0.1884, 0.3189], ["H", "2i", 0.1372, 0.4606, 0.7569], ["H", "2i", 0.2563, 0.038, 0.0829], ["H", "2i", 0.2832, 0.4372, 0.87], ["H", "2i", 0.2968, 0.7964, 0.8211], ["H", "2i", 0.3513, 0.8217, 0.0141], ["H", "2i", 0.3633, 0.1695, 0.697], ["H", "2i", 0.4142, 0.1066, 0.8361], ["H", "2i", 0.5105, 0.8102, 0.6268], ["N", "2i", 0.011, 0.6703, 0.0917], ["N", "2i", 0.112, 0.0637, 0.813], ["N", "2i", 0.228, 0.9081, 0.064], ["N", "2i", 0.3999, 0.7388, 0.4885], ["Cl", "2i", 0.2769, 0.6181, 0.316], ["Cl", "2i", 0.366, 0.3054, 0.1027]], "relaxed_in": "r²SCAN+rVV10", "starting_structure": "a measured one from the Crystallography Open Database"}, "ground_state": {"method": "r²SCAN+rVV10", "program": "our DFT code", "energy_above_hull_meV_per_atom": 218, "magnetic_order": "none"}, "notes_on_the_results": {"notes": ["The remaining notes are on the crystal's structure and ground state.", "Its volume ends 6% smaller than in the measured structure from which it began. The calculation leaves out thermal and zero-point expansion."]}, "run_times": {"this_property": ["Our DFT code, r²SCAN+rVV10 single point with density of states (54 atoms, 48 k-points, 360-point k-mesh for the density of states): 1.9 min on 16 vCPUs (AMD EPYC)."]}}